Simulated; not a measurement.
{"formula": "CdSO3", "space_group": "R-3", "property": "effective masses", "method": {"name": "r²SCAN without spin–orbit coupling or phonons, as the bare bands' conductivity masses, averaged over each edge's carriers at 300 K", "program": "The DFT code and BoltzTraP2 26.3.1", "known_error": "We have no test on bands as narrow as its holes', whose masses depend strongly on the functional, and whose real carriers often hop as small polarons, while in our tests the electrons' masses of 12 semiconductors were 8% off HSE06's."}, "notes": ["A carrier's mass is the harmonic mean over directions.", "The distance to the next band is the least at one k-point, among the states within 0.1 eV of the edge.", "Coordinates of k are in the reciprocal axes of the conventional cell.", "The remaining notes are on the crystal's structure and ground state.", "The gap in r²SCAN is typically 20 to 30% too narrow, by our tests."], "values": {"electron_mass_mₑ": 0.69, "electron_masses_by_direction_mₑ": {"in the ab plane": 0.71, "along c": 0.65}, "electron_density_of_states_mass_mₑ": 0.67, "effective_density_of_conduction_states_at_300_K_per_cm3": 1.4e+19, "conduction_bottom_at": "Γ", "distance_to_the_next_conduction_band_eV": 0.79, "hole_mass_mₑ": 7.8, "hole_masses_by_direction_mₑ": {"in the ab plane": 15, "along c": 4.1}, "hole_density_of_states_mass_mₑ": 12, "effective_density_of_valence_states_at_300_K_per_cm3": 1.1e+21, "valence_top_at": "zone-boundary point k = (0.5, 0, 0.5)", "distance_to_the_next_valence_band_eV": 0.0}, "structure": {"cell": {"a": 13.352, "c": 8.318}, "sites": [["Cd", "18f", 0.046, 0.2672, 0.0945], ["S", "18f", 0.0158, 0.1735, 0.6947], ["O", "18f", 0.0126, 0.7331, 0.3588], ["O", "18f", 0.0283, 0.8542, 0.1298], ["O", "18f", 0.0927, 0.5743, 0.3824]], "relaxed_in": "r²SCAN", "starting_structure": "a calculated one from the Materials Project"}, "ground_state": {"method": "r²SCAN", "program": "dft", "energy_above_hull_meV_per_atom": 110, "magnetic_order": "none"}, "run_times": {"this_property": ["r²SCAN single point with band energies, 5 runs (30 atoms, 3×3×3 k-mesh): from 7 s (bands at 23 k-points) to 46 s (bands at 320 k-points) on 16 vCPUs (AMD EPYC), summing to 2.2 min.", "BoltzTraP2, band interpolation and Boltzmann transport (30 atoms, 6 bands, 431 irreducible k-points): 3 s on 4 vCPUs (AMD EPYC).", "Together these used 36 vCPU-minutes."]}}